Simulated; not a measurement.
{"formula": "NaPm(SO4)2", "space_group": "P2_1/m", "property": "refractive index and optical absorption", "method": {"name": "r²SCAN by independent particles, moved to HSE06's gap, without excitons, local fields, phonons or spin–orbit coupling", "program": "our DFT code", "known_error": "We have no test with 4f electrons held in the core, and in our tests on 54 other crystals with direct gaps over 1.2 eV, it missed the refractive index measured below the gap by 3% on average."}, "notes": ["The 4f electrons of Pm are held in the core, so every transition from or to them is missing, and the real crystal can absorb light below these onsets.", "The onsets share the error of HSE06's gap. In our tests on 19 crystals other than halides to which it gave over 6 eV, HSE06 missed the measured gap, mostly an edge of absorption, by 0.65 eV on average, and was usually too narrow.", "Coordinates of k are in the reciprocal axes of the conventional cell.", "The remaining notes are on the crystal's structure and ground state.", "Pm is calculated as trivalent, with its 4f electrons held in the core, so their moment and levels are left out. Its PAW file is pslibrary's, regenerated with an added f projector that was set by agreement with VASP.", "The gap in r²SCAN is usually too narrow, but the 4f levels that are left out, above all Pr's and Tb's, can really lie inside a wide gap, and make the real one narrower still."], "caution": "The crystal's structure or ground state is in some doubt; see the notes after the results.", "values": {"refractive_index_at_long_wavelengths": 1.63, "electronic_permittivity": 2.65, "refractive_index_at_589_nm": 1.64, "refractive_index_at_589_nm_by_polarisation": {"along b": 1.62, "at 35° from a": 1.62, "at 42° from c": 1.68}, "birefringence_at_long_wavelengths": 0.057, "birefringence_at_589_nm": 0.06, "abbe_number": 72, "onset_of_direct_absorption_at_1_per_μm_eV": 7.3, "onset_above_band_gap_eV": 0.13, "onset_of_direct_absorption_at_10_per_μm_eV": 7.97, "direct_absorption_at_589_nm_per_μm": 0, "efficiency_of_an_ideal_solar_cell_0.5_μm_thick_by_direct_absorption_percent": 0.0}, "structure": {"cell": {"a": 4.744, "b": 7.038, "c": 9.549, "beta": 97.03}, "sites": [["Na", "2e", 0.1482, 0.25, 0.3425], ["Pm", "2e", 0.1562, 0.25, 0.8163], ["S", "2e", 0.6451, 0.25, 0.0727], ["S", "2e", 0.6695, 0.25, 0.5784], ["O", "2e", 0.3342, 0.25, 0.0731], ["O", "2e", 0.3674, 0.25, 0.6057], ["O", "2e", 0.6819, 0.25, 0.4275], ["O", "2e", 0.6934, 0.25, 0.9199], ["O", "4f", 0.1832, 0.5825, 0.3495], ["O", "4f", 0.2232, 0.5808, 0.857]], "relaxed_in": "r²SCAN", "starting_structure": "a guess, made by putting other elements into another crystal's structure, and relaxing or resizing it with learned potentials"}, "ground_state": {"method": "r²SCAN", "program": "our DFT code", "energy_above_hull_meV_per_atom": 8, "magnetic_order_without_4f_moments": "none"}, "notes_on_the_results": {"notes": ["Every transition is moved up by 1.23 eV, which makes the least direct gap 7.30 eV, as in HSE06. The band gap in HSE06 is 7.17 eV, and without phonons nothing is absorbed between the two.", "The transition across r²SCAN's least direct gap, at a point near k = (0.5, 0.4, −0.05), is weak: its Kane energy 2|p|²/m is 0.16 eV, as a mean over polarisations. That is summed over the 2 transitions within about 0.03 eV of the lowest. The first transition at that point whose mean Kane energy is 1 eV or more lies 1.35 eV higher.", "Some polarisation reaches 1 per μm at 7.30 eV, and at 7.42 eV all of them do, a spread of 0.12 eV. The first polarisation lies along a and the last along b, 90° apart.", "Up to 14 eV, the mean ε₂, smoothed by 0.1 eV, has peaks of 1.3 at 8.6 eV, 2.6 at 9.5 eV and 4.1 at 12.0 eV.", "The remaining notes are on the crystal's structure and ground state.", "The crystal lies 8 meV per atom above another structure of this formula, one built by analogy with a form of NaNdS₂O₈, in space group P-1."]}, "run_times": {"this_property": ["Our DFT code, HSE06 single point with band energies (24 atoms, 16 k-points, bands at 6 k-points): 96 s on 16 vCPUs (Intel Xeon).", "Our DFT code, r²SCAN single point with independent-particle optics (24 atoms, 60 k-points, 30-point k-mesh for the optics, 164 bands, k·p interpolation between the k-points): 2.6 min on 4 vCPUs (Intel Xeon).", "Our DFT code, r²SCAN single point with independent-particle optics (24 atoms, 60 k-points, 1 k-point for the optics, 58 empty bands): 57 s on 4 vCPUs (Intel Xeon).", "Together these used 40 vCPU-minutes."]}}